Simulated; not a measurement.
{"formula": "Bi(SO3)F", "space_group": "P2_1/m", "property": "refractive index and optical absorption", "method": {"name": "r²SCAN with spin–orbit coupling, by independent particles, with the shift that would give HSE06's gap without the coupling, and without excitons, local fields or phonons", "program": "dft", "known_error": "In our tests it missed 15 measured gaps of compounds of Tl, Pb or Bi by 0.4 eV on average, mostly too low, and eight refractive indices were 4% too high."}, "notes": ["Each transition is smeared by 0.1 eV, which limits how well an onset is placed.", "Local fields, which are strong in a molecule or a molecular ion, would lower the index most along its bonds, and can halve the birefringence.", "The remaining notes are on the crystal's structure and ground state.", "With spin–orbit coupling a gap in r²SCAN is usually too narrow, so it needn't be nearer the real one than the gap without."], "structure": {"cell": {"a": 4.555, "b": 7.05, "c": 6.488, "beta": 89.46}, "sites": [["Bi", "2e", 0.0908, 0.25, 0.1566], ["S", "2e", 0.8598, 0.25, 0.6674], ["O", "2e", 0.1033, 0.25, 0.5039], ["O", "4f", 0.0569, 0.5838, 0.1866], ["F", "2e", 0.6208, 0.25, 0.1953]], "relaxed_in": "r²SCAN", "starting_structure": "a calculated one, made by putting other elements into a structure from the Materials Project or the Crystallography Open Database and relaxing it with the learned potential PET-OMat"}, "values": {"refractive_index_at_long_wavelengths": 1.86, "electronic_permittivity": 3.46, "refractive_index_at_589_nm": 1.92, "refractive_index_at_589_nm_by_polarisation": {"nearly perpendicular to the bc plane": 1.81, "along b": 1.96, "at 3° from c": 1.97}, "birefringence_at_long_wavelengths": 0.142, "birefringence_at_589_nm": 0.155, "abbe_number": 20, "onset_of_direct_absorption_at_1_per_μm_eV": 3.62, "onset_above_band_gap_eV": 0.05, "onset_of_direct_absorption_at_10_per_μm_eV": 4.72, "direct_absorption_at_589_nm_per_μm": 0, "efficiency_of_an_ideal_solar_cell_0.5_μm_thick_by_direct_absorption_percent": 0.8}, "ground_state": {"method": "r²SCAN", "program": "dft", "energy_above_hull_meV_per_atom": 105, "magnetic_order": "none"}, "notes_on_the_results": {"notes": ["Every transition is moved up by 0.83 eV, which without the coupling would make the least direct gap 4.68 eV, as in HSE06. The coupling narrows r²SCAN's least direct gap by 1.06 eV, to 2.78 eV, which the shift makes 3.62 eV. It narrows r²SCAN's band gap by 1.06 eV, and the same change turns the 4.63 eV in HSE06 into 3.57 eV.", "All polarisations reach 1 per μm together, at 3.62 eV.", "Up to 11 eV, the mean ε₂, smoothed, has peaks of 0.87 at 4.0 eV, 3.0 at 6.1 eV and 3.6 at 6.9 eV.", "Without the coupling, by the same functional and shift, absorption would reach 1 per μm at 4.77 eV, which is 0.14 eV above its band gap of 4.63 eV; the spread between polarisations would be 0.10 eV; the index at 589 nm would be 1.85; the Abbe number would be 29.6; a film's efficiency would be 0.0%.", "The remaining notes are on the crystal's structure and ground state.", "Without spin–orbit coupling, a wide gap in r²SCAN of an oxide of Bi is typically within about 10% of the measured edge of absorption."]}, "run_times": {"this_property": ["r²SCAN single point, 2 runs (12 atoms): 9 s (48 k-points) and 12 s (200 k-points) on 4 vCPUs (AMD EPYC).", "HSE06 single point with band energies (12 atoms, 24 k-points, bands at 6 k-points): 15 s on 16 vCPUs (AMD EPYC).", "r²SCAN+SOC single point with band energies (12 atoms, 48 k-points, with a search for the band edges over many further k-points): 11 s on 16 vCPUs (AMD EPYC).", "r²SCAN+SOC single point with independent-particle optics (12 atoms, 72 k-points, 1,944-point k-mesh for the optics, 86 empty bands): 28 min on 16 vCPUs (AMD EPYC).", "r²SCAN single point with independent-particle optics (12 atoms, 72 k-points, 1,944-point k-mesh for the optics, 43 empty bands): 2.0 min on 16 vCPUs (AMD EPYC).", "r²SCAN single point with independent-particle optics (12 atoms, 72 k-points, 43 empty bands): 4.1 min on 4 vCPUs (AMD EPYC).", "Together these used 8.4 vCPU-hours."]}}